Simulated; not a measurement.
{"formula": "LaAg3Al2", "space_group": "Cmcm", "property": "electric field gradients and quadrupole couplings", "method": {"name": "r²SCAN", "program": "dft", "known_error": "In our tests on 74 crystals, 83 quadrupole couplings of various elements lay typically 10% from the measured ones, and within 25% four times in five, though small ones can be far off."}, "notes": ["The gradients are for atoms at rest. Vzz is the tensor's principal value of largest size. A coupling is the size of eQVzz/h, for the isotope's tabulated quadrupole moment Q (Stone, IAEA, INDC(NDS)-0833, 2021). A site's number counts its element's sites in the structure's order."], "caution": "Some of these results are doubtful; see the notes after them.", "structure": {"cell": {"a": 10.427, "b": 8.737, "c": 5.453}, "sites": [["La", "4c", 0, 0.1844, 0.25], ["Ag", "4c", 0, 0.5565, 0.25], ["Ag", "8g", 0.1854, 0.7801, 0.25], ["Al", "8e", 0.2853, 0, 0]], "relaxed_in": "r²SCAN", "starting_structure": "a calculated one from the Alexandria database"}, "values": {"sites": {"La": {"Vzz_1e21_V_per_m2": 3.73, "asymmetry": 0.57, "isotope": "139La", "quadrupole_coupling_size_MHz": 18.6, "highest_NQR_line_MHz": 3.85}, "Ag1": {"Vzz_1e21_V_per_m2": 3.96, "asymmetry": 0.1}, "Ag2": {"Vzz_1e21_V_per_m2": -6.21, "asymmetry": 0.53}, "Al": {"Vzz_1e21_V_per_m2": 0.74, "asymmetry": 0.81, "Vzz_axis": "at 85° to its shortest bond (to Ag)", "isotope": "27Al", "quadrupole_coupling_size_MHz": 2.62, "highest_NQR_line_MHz": 0.716}}}, "ground_state": {"method": "r²SCAN", "program": "dft", "energy_above_hull_meV_per_atom": 49, "magnetic_order": "none"}, "notes_on_the_results": {"notes": ["By Löwdin's projections, Al's p orbital along the axis of Vzz holds 0.84 electrons, and the two across it 0.95 each on average. These counts move charge from anions to cations, so they compare only between sites with like neighbours, and to about 0.03 electron. In our tests an imbalance of under 0.2 electron followed the gradient poorly.", "At La, Ag1 and Ag2, a coarser mesh of k-points may change the gradient by up to a quarter, or by 0.04 × 10²¹ V/m² where it is small.", "Where the asymmetry is near 1, Vzz's sign and axis say little.", "The remaining notes are on the crystal's structure and ground state.", "The crystal lies 49 meV per atom above another structure of this formula, one from the Materials Project in space group Cmmm."]}, "run_times": {"this_property": ["r²SCAN single point with electric field gradients, 2 runs (12 atoms): 13 s (360 k-points) and 20 s (720 k-points) on 16 vCPUs (Intel Xeon).", "r²SCAN single point (12 atoms, 360 k-points): 22 s on 16 vCPUs (Intel Xeon).", "Together these used 15 vCPU-minutes."]}}